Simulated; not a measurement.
{"material": "MnAlGe on 4H-SiC(000-1)", "family": "contacts to silicon carbide", "design": {"semiconductor": "4H-SiC", "face": "(000-1)", "contact": "MnAlGe"}, "method": "Our DFT code. The contact is strained by up to 7% to fit the semiconductor's face, in up to eight orientations. For each, the learned potential PET-MAD searches where the two crystals end and how their outer atoms lie. Cells are ranked by its interface energy plus its energy for straining 1 nm of the contact. The lowest four, of those within 0.4 J/m² of the lowest, are relaxed in r²SCAN with PAW at 480 eV. Each alternates semiconductor and contact, with no vacuum and two interfaces, which are searched separately. Unless the face is polar, its barrier is the mean of the two. The electrostatic potential in the semiconductor's middle places the bulk's HSE06 band edges against r²SCAN's Fermi level, and the result is the mean over the cells. A cell's k-mesh is shifted to leave out the zone's centre and its other high-symmetry points, so that r²SCAN's narrow gap holds the Fermi level back less. VASP supplied the edges' small steps from the k-mesh to the true extrema, and the valence edge's rise by spin–orbit coupling.", "check_against_measurements": {"summary": "This method failed its comparison with measurements on such contacts. Against 8 published barriers of cleanly laid or reacted contacts on bare 6H-SiC, it was 0.39 eV off (root mean square), and 0.18 eV too high on average. Seven more, on oxygen-covered 3C-SiC, were 0.71 eV too low. Over all 15, the difference between two contacts was 0.51 eV off, which is worse than the 0.41 eV of predicting none, and had the right sign in only 12 of 23 pairs that differ by 0.2 eV or more. Most compounds, and interface energies, are unchecked. The calculated gaps are 0.11 to 0.14 eV under the measured ones in Hara's thesis (Kyoto University). So these values are this method's, and aren't known to be a real contact's.", "properties": {}}, "no_result": "2 of its 3 cells gave no result, as their electrons didn't reach self-consistency, their distances or energies were impossible, or their runs were lost.", "run_times": ["structure search with the learned potential PET-MAD, 4 runs (95 to 224 atoms): 541 to 1,659 s each on 16 vCPUs (AMD EPYC, Intel Xeon).", "r²SCAN relaxation in our DFT code, with no result, 2 runs: 3,513 to 23,742 s each on 16 vCPUs (Intel Xeon).", "r²SCAN relaxation in our DFT code (95 atoms): 4,304 s on 16 vCPUs (Intel Xeon).", "r²SCAN single point in our DFT code (95 atoms): 918 s on 16 vCPUs (Intel Xeon)."]}